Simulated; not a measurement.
{"formula": "Ca2AgNiN2", "space_group": "Pmmm", "property": "plasma frequency and Fermi velocity", "method": {"name": "r²SCAN", "program": "The DFT code and BoltzTraP2 26.3.1", "known_error": "In our tests on 28 metals, its plasma frequencies missed the measured ones by 13% in the median and were mostly too high, most of all in the magnets Fe and FeSn, at 1.7 and 2.6 times the measured."}, "notes": ["BoltzTraP2 interpolated the bands from 880 irreducible k-points. The sums over the Fermi surface are at 300 K, without spin–orbit coupling. The plasma frequency is Drude's, unscreened. All electrons are taken to have one mean free path λ, which isn't calculated. Correlations that make electrons heavier are left out."], "caution": "Some of these results are doubtful; see the notes after them.", "structure": {"cell": {"a": 3.488, "b": 4.107, "c": 6.686}, "sites": [["Ag", "1a", 0, 0, 0], ["Ca", "2t", 0.5, 0.5, 0.2519], ["Ni", "1c", 0, 0, 0.5], ["N", "1d", 0.5, 0, 0.5], ["N", "1e", 0, 0.5, 0]], "relaxed_in": "r²SCAN", "starting_structure": "a calculated one from the Open Quantum Materials Database"}, "values": {"plasma_frequency_eV": 3.24, "rms_fermi_velocity_1e5_m_per_s": 5.55, "resistivity_times_mean_free_path_1e-16_ohm_m2": 25.9, "lowest_plasma_frequency_eV": 0.75, "highest_plasma_frequency_eV": 5.48, "resistivity_times_mean_free_path_along_best_axis_1e-16_ohm_m2": 9.08, "resistivity_times_mean_free_path_along_worst_axis_1e-16_ohm_m2": 521}, "ground_state": {"method": "r²SCAN", "program": "dft", "energy_above_hull_meV_per_atom": 127, "magnetic_order": "none"}, "notes_on_the_results": {"notes": ["The plasma frequency is 5.48 eV along a, 1.00 along b and 0.75 along c, with a root mean square of 3.24. On their own k-mesh, these sums have 0.21 states per eV and atom at the Fermi level.", "The resistivity times λ is 9.08 × 10⁻¹⁶ Ω m² along a, 270 along b and 521 along c, with a harmonic mean of 25.9.", "Its free electrons move almost only along one direction. Such a metal often opens a gap by a Peierls distortion, which needs a larger cell or less symmetry than the relaxation allows."]}, "run_times": {"this_property": ["r²SCAN single point with band energies, 3 runs (6 atoms, 448 k-points): from 15 s (bands at 135 k-points) to 20 s (bands at 320 k-points) on 4 vCPUs (AMD EPYC), summing to 52 s.", "r²SCAN single point with band energies, 2 runs (6 atoms, 448 k-points): 5 s (bands at 880 k-points) and 7 s (bands at 336 k-points) on 16 vCPUs (AMD EPYC).", "BoltzTraP2, band interpolation and Boltzmann transport, 3 runs (6 atoms): from 3 s (2 bands, 135 irreducible k-points) to 6 s (3 bands, 880 irreducible k-points) on 4 vCPUs (Intel Xeon), summing to 12 s.", "Together these used 7.5 vCPU-minutes."]}}